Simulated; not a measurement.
{"formula": "Ce2ZrS5", "space_group": "Pnma", "property": "effective masses", "method": {"name": "r²SCAN without spin–orbit coupling or phonons, as the bare bands' conductivity masses, averaged over each edge's carriers at 300 K", "program": "The DFT code and BoltzTraP2 26.3.1"}, "notes": ["A carrier's mass is the harmonic mean over directions.", "The distance to the next band is the least at one k-point, among the states within 0.1 eV of the edge.", "A density-of-states mass is that of one band with both spins which would hold as many carriers.", "The moments are held in their order, which a real crystal may have lost at 300 K. Another order, even of nearly the same energy, can halve or double a heavy mass.", "Values are capped at 50 mₑ. A heavier mass is only rough, and the interpolation's noise can make it far too light.", "The remaining notes are on the crystal's structure and ground state.", "r²SCAN leaves the 4f electron of trivalent Ce at the Fermi level, which can make an insulator a metal. A partly filled 4f shell has several states in r²SCAN, and a calculation can end in one that is up to 0.1 eV per atom above the lowest.", "Beside the open 4f shell of trivalent Ce, Eu or Yb, the gap in r²SCAN usually opens at the 4f levels, and was 4 to 8 times too narrow in our tests on five oxides.", "r²SCAN can choose the wrong magnetic order, or give one to a crystal that really has none."], "caution": "Some of these results are doubtful; see the notes after them.", "structure": {"cell": {"a": 11.577, "b": 8.107, "c": 7.412}, "sites": [["Ce", "8d", 0.1741, 0, 0.046], ["Zr", "4c", 0.0084, 0.25, 0.5738], ["S", "4c", 0.0037, 0.25, 0.944], ["S", "4c", 0.1882, 0.25, 0.3517], ["S", "4c", 0.2924, 0.25, 0.8306], ["S", "8d", 0.0802, 0.5348, 0.6714]], "relaxed_in": "r²SCAN", "starting_structure": "a calculated one from the Materials Project"}, "values": {"electron_mass_mₑ": 1.3, "electron_masses_by_direction_mₑ": {"along b": 0.81, "along c": 1.5, "along a": 2.1}, "electron_density_of_states_mass_mₑ": 0.84, "effective_density_of_conduction_states_at_300_K_per_cm3": 1.9e+19, "conduction_bottom_at": "Γ", "distance_to_the_next_conduction_band_of_its_spin_eV": 0.12, "distance_to_the_conduction_bottom_of_the_other_spin_eV": 0.22, "hole_mass_mₑ": 8.6, "hole_masses_by_direction_mₑ": {"along b": 4.0, "along c": 12, "along a": "over 50"}, "hole_density_of_states_mass_mₑ": 4.5, "effective_density_of_valence_states_at_300_K_per_cm3": 2.4e+20, "valence_top_at": "Γ", "distance_to_the_next_valence_band_of_its_spin_eV": 0.0, "distance_to_the_valence_top_of_the_other_spin_eV": 0.88}, "ground_state": {"method": "r²SCAN", "program": "dft", "energy_above_hull_meV_per_atom": 0, "magnetic_order": "ferromagnetic", "kind_of_order_is_decided_in_this_method": false}, "notes_on_the_results": {"notes": ["Holes, whose edge lies at Γ: 4.05 mₑ along b, 11.7 along c and 58 along a, with a harmonic mean of 8.58. Their density-of-states mass, that of one band with both spins which would hold as many carriers as all their valleys do, is 4.53 mₑ. At the edge's own wavevector, the next band of its spin lies 0.04 eV lower. Among the states within 0.1 eV of the edge, that vertical distance falls to zero. The other spin's edge lies about 0.88 eV lower.", "The gap of these bands, 0.38 eV, is well under HSE06's, 1.72, so their edges may be other states than the real ones, or have other shapes.", "The conduction band may be cerium's 4f, which r²SCAN misplaces.", "The remaining notes are on the crystal's structure and ground state.", "The magnetic order is undecided, since the lowest states are too close to rank with confidence."], "on_the_method": {"known_error": "We have no test on magnets or on bands as narrow as its holes', whose masses depend strongly on the functional, and whose real carriers often hop as small polarons."}}, "run_times": {"this_property": ["r²SCAN single point with band energies, 6 runs (32 atoms, 72 k-points, spin-polarised): from 14 min (bands at 24 k-points) to 19 min (bands at 320 k-points) on 16 vCPUs, summing to 1.7 h.", "BoltzTraP2, band interpolation and Boltzmann transport (32 atoms, 24 bands, 228 irreducible k-points): 12 s on 4 vCPUs (Intel Xeon).", "Together these used 28 vCPU-hours."]}}